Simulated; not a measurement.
{"formula": "Ba2GeSbTe5", "space_group": "Cmc2_1", "property": "relaxed structure and formation energy", "method": {"name": "r²SCAN+rVV10", "program": "dft"}, "notes": ["A learned potential took the relaxation's first steps, and DFT finished it. No distortion of lower symmetry was looked for, except any that an order of spins or orbitals brings, so the crystal may be unstable against one.", "The values with spin–orbit coupling rest on a further run, with no atom moved. All the others leave it out.", "The hull is built from a list of measured and predicted phases of these elements, in the same method. Most of those were relaxed by a learned potential and then loosely by DFT, which in a few left the potential's cell as it was.", "The states at the Fermi level are averaged over about 0.1 eV.", "A label such as Ba1 counts that element's sites, in the structure's order.", "Our list of phases has no other structure of this formula, so none was compared."], "structure": {"cell": {"a": 4.809, "b": 20.027, "c": 13.29}, "sites": [["Ba", "4a", 0, 0.1144, 0], ["Ba", "4a", 0, 0.1219, 0.3749], ["Ge", "4a", 0, 0.4384, 0.2451], ["Sb", "4a", 0, 0.211, 0.6624], ["Te", "4a", 0, 0.0425, 0.6562], ["Te", "4a", 0, 0.2873, 0.017], ["Te", "4a", 0, 0.3127, 0.3191], ["Te", "4a", 0, 0.3534, 0.6859], ["Te", "4a", 0, 0.5004, 0.4191]], "relaxed_in": "r²SCAN+rVV10", "before_relaxation": {"source": "a calculated one from the Alexandria database", "space_group": "Cmc2_1", "cell": {"a": 4.784, "b": 20.621, "c": 13.53}, "sites": [["Ba", "4a", 0, 0.1133, 0], ["Ba", "4a", 0, 0.1225, 0.3764], ["Ge", "4a", 0, 0.4356, 0.2377], ["Sb", "4a", 0, 0.2127, 0.6596], ["Te", "4a", 0, 0.048, 0.6406], ["Te", "4a", 0, 0.283, 0.0136], ["Te", "4a", 0, 0.3132, 0.3154], ["Te", "4a", 0, 0.3528, 0.6865], ["Te", "4a", 0, 0.4988, 0.4103]]}}, "values": {"formation_energy_eV_per_atom": -0.996, "energy_above_hull_meV_per_atom": 26, "cohesive_energy_eV_per_atom": 3.64, "band_gap_eV": 0.0, "states_at_fermi_level_per_eV_per_atom": 0.08, "unenhanced_sommerfeld_coefficient_mJ_per_K2_per_mol_of_atoms": 0.2, "density_g_per_cm3": 5.75, "volume_Å3_per_atom": 35.55, "magnetic_order": "none", "formation_energy_with_spin_orbit_eV_per_atom": -0.989, "band_gap_with_spin_orbit_eV": 0.0, "states_at_fermi_level_with_spin_orbit_per_eV_per_atom": 0.09, "dimensions_of_bonding": 3, "is_polar": true, "nearest_neighbours_Å": {"Ge–Te": 2.63, "Sb–Te": 2.87, "Ba–Te": 3.47}, "neighbours": {"Ba1": "8 Te at 3.47 to 3.77 Å", "Ba2": "9 Te at 3.47 to 4.39 Å and 1 Sb at 4.22 Å", "Ge": "4 Te (1 at 2.63, 1 at 2.70 and 2 at 2.71 Å) [GeTe₄ tetrahedron, angles 97 to 125°]", "Sb": "6 Te at 2.87 to 3.38 Å [SbTe₆ octahedron, uneven bonds, angles 80 to 102°]", "Te1": "2 Ge at 2.71 Å (125° apart), 1 Sb at 3.38 Å and 3 Ba (1 at 3.77, 1 at 4.06 and 1 at 4.39 Å)", "Te2": "2 Sb at 3.08 Å (102° apart) and 3 Ba (1 at 3.47 and 2 at 3.56 Å)", "Te3": "1 Ge at 2.70 Å, 2 Sb at 3.22 Å and 3 Ba (2 at 3.70 and 1 at 3.89 Å)", "Te4": "1 Sb at 2.87 Å and 4 Ba at 3.51 Å", "Te5": "1 Ge at 2.63 Å and 4 Ba (2 at 3.47 and 2 at 3.50 Å)"}, "shortest_distances_of_other_pairs_Å": {"Ge–Sb": 3.99}, "lowest_mixture_of_other_formulas": [{"formula": "Ba2Ge2Te5", "space_group": "Pna2_1", "share_of_atoms": 0.5, "formation_energy_eV_per_atom": -1.027, "structure_is_from": "the Materials Project"}, {"formula": "BaSbTe3", "space_group": "P2_12_12_1", "share_of_atoms": 0.417, "formation_energy_eV_per_atom": -0.937, "structure_is_from": "the Materials Project"}, {"formula": "BaTe", "space_group": "Fm-3m", "share_of_atoms": 0.056, "formation_energy_eV_per_atom": -2.114, "structure_is_from": "the Materials Project"}, {"formula": "Sb", "share_of_atoms": 0.028}], "energy_above_that_mixture_meV_per_atom": 26}, "notes_on_the_results": {"notes": ["Through its 8 Te, Ba1 shares faces with 4 Ba, edges with 2 Ba, 2 Ge and 3 Sb, and corners with 4 Ba, 2 Ge and 3 Sb. Through its 9 Te, Ba2 shares faces with 4 Ba and 1 Sb, edges with 2 Ba, 2 Ge and 2 Sb, and corners with 6 Ba, 3 Ge and 3 Sb. Through its 4 Te, Ge shares edges with 4 Ba and 2 Sb, and corners with 5 Ba and 2 Ge (Ge–Te–Ge 125°). Through its 6 Te, Sb shares a face with 1 Ba, edges with 5 Ba, 2 Ge and 2 Sb, and corners with 6 Ba.", "The formation energy is relative to bcc Ba, diamond Ge, rhombohedral Sb and trigonal Te.", "No moments survive from a start with parallel spins.", "Its electrons could fill whole bands, but these overlap the next by at least 1.64 eV."], "on_the_method": {"known_error": "On compounds with a large volume per atom in our tests, it missed measured formation enthalpies by 0.06 eV per atom and volumes by 1.7% on average. Its competing phases and elements may have used any of our builds. Put on one zero, their energies agreed within 0.13 meV per atom in nine of ten, but about one magnetic run in fifty ended in another state."}}, "run_times": {"relaxation_and_ground_state": ["The learned potential PET-MAD, first guess at the structure, which DFT may not use (18 atoms): 15 s on 4 vCPUs (Intel Xeon).", "r²SCAN+rVV10 single point (18 atoms, 20 k-points, spin-polarised): 43 s on 4 vCPUs (Intel Xeon).", "r²SCAN+rVV10 single point, 2 runs (18 atoms, 81 k-points, light settings): 15 s and 45 s (spin-polarised) on 16 vCPUs (Intel Xeon).", "r²SCAN+rVV10 relaxation, 2 runs (18 atoms): 24 s (144 k-points, 5 steps) and 1.8 min (81 k-points, 10 steps) on 16 vCPUs.", "r²SCAN+rVV10 single point with band energies (18 atoms, 80 k-points, bands at 99 k-points): 80 s on 16 vCPUs (Intel Xeon).", "r²SCAN+rVV10 single point with density of states (18 atoms, 48 k-points, 384-point k-mesh for the density of states): 40 s on 16 vCPUs (Intel Xeon).", "r²SCAN+rVV10+SOC single point with density of states (18 atoms, 48 k-points, 384-point k-mesh for the density of states): 1.7 min on 16 vCPUs (AMD EPYC).", "Together these used 1.9 vCPU-hours."]}}